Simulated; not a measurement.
{"formula": "K2Pu3Cl8", "space_group": "C2/m", "property": "effective masses", "method": {"name": "r²SCAN+rVV10 without spin–orbit coupling or phonons, as the bare bands' conductivity masses, averaged over each edge's carriers at 300 K", "program": "The DFT code and BoltzTraP2 26.3.1"}, "notes": ["A carrier's mass is the harmonic mean over directions.", "The distance to the next band is the least at one k-point, among the states within 0.1 eV of the edge.", "A density-of-states mass is that of one band with both spins which would hold as many carriers.", "The moments are held in their order, which a real crystal may have lost at 300 K. Another order, even of nearly the same energy, can halve or double a heavy mass.", "Values are capped at 50 mₑ. A heavier mass is only rough, and the interpolation's noise can make it far too light.", "In reality an actinide's 5f bands are much changed by spin–orbit coupling and by correlation, which are left out, so the figures for any edge that is made of them are only a rough guide.", "Coordinates of k are in the reciprocal axes of the conventional cell.", "The remaining notes are on the crystal's structure and ground state.", "A partly filled 5f shell has several states in r²SCAN, and a calculation can end in one that is up to 0.1 eV per atom above the lowest, with another gap and another ranking of the magnetic orders. In our tests, r²SCAN put plutonium's dihalides, Pu₂Cl₅ and Pu₂Br₅ 50 to 150 meV per atom below mixtures of the metal and the trihalide. That is doubtful, since a study of the phase diagram of Pu and PuCl₃ found no lower chloride (Los Alamos report LADC-5728).", "r²SCAN puts the filled 5f levels of plutonium too high and the empty ones too low, so the real gap may be much wider than r²SCAN's, as it was by 1.5 to 2 eV in our tests of three dioxides.", "With spin–orbit coupling a gap in r²SCAN+rVV10 is usually too narrow, so it needn't be nearer the real one than the gap without.", "r²SCAN+rVV10 can choose the wrong magnetic order, or give one to a crystal that really has none."], "caution": "Some of these results are doubtful; see the notes after them.", "structure": {"cell": {"a": 15.9, "b": 7.604, "c": 6.761, "beta": 104.95}, "sites": [["K", "4i", 0.2575, 0, 0.8199], ["Pu", "2a", 0, 0, 0], ["Pu", "4h", 0, 0.2341, 0.5], ["Cl", "4i", 0.1262, 0, 0.3885], ["Cl", "4i", 0.3906, 0, 0.5741], ["Cl", "8j", 0.1121, 0.2495, 0.8988]], "relaxed_in": "r²SCAN+rVV10", "starting_structure": "a calculated one from the Alexandria database"}, "values": {"electron_mass_mₑ": 4.2, "electron_masses_by_direction_mₑ": {"along c": 2.0, "along b": 4.6, "normal to the bc plane": "over 50"}, "electron_density_of_states_mass_mₑ": 4.0, "effective_density_of_conduction_states_at_300_K_per_cm3": 2e+20, "conduction_bottom_at": "zone-boundary point k = (0.5, 0.5, −0.5)", "distance_to_the_next_conduction_band_of_its_spin_eV": 0.07, "distance_to_the_conduction_bottom_of_the_other_spin_eV": 0.88, "hole_mass_mₑ": 3.5, "hole_masses_by_direction_mₑ": {"along b": 1.4, "at 7° from c": 9.7, "at 7° from the normal to the bc plane": 30}, "hole_density_of_states_mass_mₑ": 3.3, "effective_density_of_valence_states_at_300_K_per_cm3": 1.5e+20, "valence_top_at": "near k = (1.12, 0, −0.29)", "distance_to_the_next_valence_band_of_its_spin_eV": 0.17, "distance_to_the_valence_top_of_the_other_spin_eV": "over 3"}, "ground_state": {"method": "r²SCAN+rVV10", "program": "dft", "energy_above_hull_meV_per_atom": 65, "magnetic_order": "ferromagnetic", "kind_of_order_is_decided_in_this_method": false}, "notes_on_the_results": {"notes": ["Spin–orbit coupling, which is left out, takes much of r²SCAN+rVV10's gap, so the real masses may be far from these, and even several times lighter.", "Electrons, whose edge lies at the zone-boundary point k = (0.5, 0.5, −0.5): 2.03 mₑ along c, 4.56 along b and over 2500 normal to the bc plane, with a harmonic mean of 4.22. Their density-of-states mass, that of one band with both spins which would hold as many carriers as all their valleys do, is 4.05 mₑ. At the edge's own wavevector, the next band of its spin lies 0.23 eV higher. Among the states within 0.1 eV of the edge, that vertical distance falls to about 0.07 eV. The other spin's edge lies about 0.88 eV higher.", "Holes, whose edge lies at a point near k = (1.12, 0, −0.29): 1.37 mₑ along b, 9.70 at 7° from c and 30.2 at 7° from the normal to the bc plane, with a harmonic mean of 3.46. Their density-of-states mass, that of one band with both spins which would hold as many carriers as all their valleys do, is 3.33 mₑ. At the edge's own wavevector, the next band of its spin lies 0.34 eV lower. Among the states within 0.1 eV of the edge, that vertical distance falls to about 0.17 eV. The other spin's edge lies about 4.64 eV lower.", "The gap of these bands, 0.10 eV, is well under HSE06's, 0.33, so their edges may be other states than the real ones, or have other shapes.", "The remaining notes are on the crystal's structure and ground state.", "The ground state's moments on plutonium are the spins alone, without the orbital moments that spin–orbit coupling brings. The real moments on plutonium, and their order, may be quite different, or they may vanish.", "The magnetic order is undecided, since the lowest states are too close to rank with confidence."], "on_the_method": {"known_error": "We have no test on magnets or on bands as narrow as its electrons' and holes', whose masses depend strongly on the functional, and whose real carriers often hop as small polarons."}}, "run_times": {"this_property": ["r²SCAN+rVV10 single point with band energies, 6 runs (13 atoms, 96 k-points, spin-polarised): from 90 s (bands at 2 k-points) to 4.2 min (bands at 320 k-points) on 16 vCPUs (Intel Xeon), summing to 18 min.", "BoltzTraP2, band interpolation and Boltzmann transport (13 atoms, 11 bands, 555 irreducible k-points): 7 s on 4 vCPUs (AMD EPYC).", "Together these used 4.8 vCPU-hours."]}}